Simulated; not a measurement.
{"formula": "ZrSe3", "space_group": "P2_1/m", "property": "the electronic and static permittivities, Born charges and optical vibrations at Γ", "method": {"name": "the dielectric response, starting from the crystal as relaxed in r²SCAN", "program": "our DFT code", "run_in": "r²SCAN", "as_run": ["Our DFT code calculated the response to a field and the vibrations at Γ by perturbation theory in r²SCAN, for the relaxed crystal. The k-mesh may be coarse for the vibrations. It wasn't refined further, since a small error in their forces would change the static permittivity by under 4%."], "by_quantity": ["birefringence: r²SCAN, of the electrons alone, at long wavelengths; in size", "refractive index: r²SCAN, of the electrons alone, at long wavelengths"], "in_general": "Perturbation theory gives the electronic permittivity and, except in most magnets, the Born charges. Where it can't take the ground state's functional, another stands in. Harmonic vibrations give the ions' part. Against measurements, r²SCAN's electronic permittivity was typically 5% off (HSE06's 2%), at worst 31% high or 66% low, and the top frequency 3%. Across 120 crystals, r²SCAN's static permittivity was typically 4% off below 20, and 21% above. Our DFT code gives the electrons' response and force constants. A repeat uses VASP. Our own scripts take slopes where runs give only forces or Berry phases, impose symmetry and sum rules, find the modes, and apply Gonze and Lee's formulas.", "caveats": ["In our tests r²SCAN's ε∞ was 7% above measurement in GaAs, but 29% in Cu₂O, whose band edge has d states."]}, "notes": ["Our DFT code calculated the response to a field and the vibrations at Γ by perturbation theory in r²SCAN, for the relaxed crystal. The k-mesh may be coarse for the vibrations. It wasn't refined further, since a small error in their forces would change the static permittivity by under 4%."], "caution": "Some of these results are doubtful; see the notes after them.", "structure": {"cell": {"a": 5.485, "b": 3.78, "c": 9.747, "beta": 97.59}, "sites": [["Zr", "2e", 0.2144, 0.25, 0.3475], ["Se", "2e", 0.0403, 0.25, 0.8204], ["Se", "2e", 0.6134, 0.25, 0.8226], ["Se", "2e", 0.7374, 0.25, 0.4474]], "relaxed_in": "r²SCAN", "starting_structure": "a measured one from the Crystallography Open Database"}, "values": {"electronic_permittivity": 8.57, "static_permittivity": 11.8, "refractive_index": 2.927, "birefringence": 0.802, "lowest_optical_vibration_at_Γ_in_cm⁻¹": 46, "highest_vibration_at_Γ_without_the_longitudinal_shift_in_cm⁻¹": 305, "highest_vibration_at_Γ_with_the_longitudinal_shift_in_cm⁻¹": 308}, "notes_on_the_results": {"notes": ["Electronic permittivity ε∞, with the ions held: 9.85 along b, and from 5.69 to 10.16 in the plane of a and c, with a mean of 8.57. Well below the gap and above the vibrations, the mean gives a refractive index of 2.927, and the birefringence is 0.802. Light that passes straight through the layers has indices of 3.138 and 3.188, which differ by 0.049. In r²SCAN, whose gaps are usually too narrow, the least direct gap is only 1.04 eV, so the index and the figures that follow from it may be too large. In our tests r²SCAN's ε∞ was 7% above measurement in GaAs, but 29% in Cu₂O, whose band edge has d states.", "Born charges in e, as means over directions: Zr +3.36 (principal values +1.75, +2.64 and +5.68), Se1 −0.76 (principal values −1.57, −0.69 and −0.02), Se2 −0.72 (principal values −1.60, −0.62 and +0.07), Se3 −1.88 (principal values −2.51, −2.11 and −1.00).", "Static permittivity, with the ions free and the cell held: 17.1 along b, and from 6.09 to 12.3 in the plane of a and c, with a mean of 11.8. For a field straight across the layers it is 6.09. Of the 3.26 that the ions add to the mean, 2.38 comes from the vibration at 185 cm⁻¹ (kinetic energy 72% Zr and 28% Se), 0.36 from that at 215 cm⁻¹ (65% Zr and 35% Se) and 0.32 from that at 130 cm⁻¹ (100% Se). The polar vibrations' mean frequency, weighted by what each adds and taken over inverse squares, is 180 cm⁻¹. That leaves out those under 130 cm⁻¹, which together add only 0.07.", "Optical vibrations at Γ, without the longitudinal shift, run from 46 to 305 cm⁻¹, and number 21. The lowest one's kinetic energy is 96% Se, and the highest one's 89% Se and 11% Zr. With the field that a long polar wave brings, the highest frequency in any direction is 308 cm⁻¹."], "on_the_method": {"caveats": ["In r²SCAN, whose gaps are usually too narrow, the least direct gap is only 1.04 eV, so the index and the figures that follow from it may be too large."]}}, "run_times": {"this_calculation": ["Our DFT code, r²SCAN DFPT Γ-point phonons, permittivity and Born charges with their ground state (8 atoms, 120 k-points, 540-point k-mesh for the density and further k-points of its own for the field's response): 13 min on 16 vCPUs (Intel Xeon)."]}}